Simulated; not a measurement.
{"formula": "CuMg2AlSe4", "space_group": "I-42m", "property": "point defect", "of": {"defect": "Mg on Al's site"}, "method": {"name": "r²SCAN supercell at one k-point, searched from several starting structures in PBEsol, corrected for its size, and set against HSE06's band edges", "program": "VASP 6.6.1, with our DFT code for the band edges and the permittivity, and pydefect 0.10.1 for the correction", "known_error": "This sort of defect wasn't checked systematically, but donors' levels deeper than 0.1 eV were 0.4 eV from measured ones on average, and anion vacancies' 0.6 eV, and localised holes were up to 0.8 eV too deep; formation energies were 0.5 eV off for Schottky and Frenkel pairs, nearly all in halides, and a like calculation of neutral oxygen vacancies was 0.8 eV off."}, "notes": ["Charges from +1 to −1 were calculated, in a supercell of 48 atoms whose images lie 10.8 Å apart. There, at one mean-value k-point, away from Γ, VASP relaxed nine defect structures with PBEsol, and then, with r²SCAN, the best at each charge that the defect held. A relaxation stops, often at its first step in the second functional, once it is predicted to gain under 4 meV more in the first or 8 meV in the second, and that gain is counted. One that runs out of steps may have up to 50 meV left. The size correction (after Kumagai and Oba) uses a static permittivity of 7.5 to 7.7 by axis.", "The remaining notes are on the crystal's structure and ground state.", "r²SCAN puts Cu's and Ag's filled d levels too high, so such a compound's gap is typically 0.6 to 1.1 eV too narrow, and can close."], "caution": "Some of these results are doubtful; see the notes after them.", "values": {"host_band_gap_eV": 2.72, "stable_charges": [0, -1], "further_charges_may_be_stable": true, "transition_levels": [{"charges": "0/-1", "above_valence_band_eV": 0.63, "below_conduction_band_eV": 2.09, "kind": "hole localised at the defect"}], "formation_energy_with_fermi_level_at_valence_band_top_eV": {"0": 0.94, "-1": 1.57}, "formation_energy_with_fermi_level_in_mid_gap_eV": 0.21, "growth_for_these_energies": {"favours_the_defect": "most", "chemical_potentials_from_elements_at_0_K_eV": {"Mg": -2.62, "Al": -2.26}, "in_equilibrium_with": ["the phases into which the crystal would decompose, in its place", "solid MgSe from the Materials Project", "solid CuAlSe₂ from the Materials Project", "solid Cu₂AlSe₃ from OQMD"]}, "opposite_growth": {"chemical_potentials_from_elements_at_0_K_eV": {"Mg": -2.15, "Al": -1.42}, "in_equilibrium_with": ["the phases into which the crystal would decompose, in its place", "elemental Cu", "solid MgSe from the Materials Project", "solid CuAlSe₂ from the Materials Project", "solid MgAl₂Se₄ (structure by analogy)"], "adds_to_formation_energy_eV": 0.37}, "unpaired_electrons": {"0": 1, "-1": 0}, "capture_of_a_carrier": {"charge_before": 0, "captures": "electron", "zero_phonon_line_eV": 2.09, "relaxation_energy_eV": 0.14, "mean_phonon_energy_meV": null, "huang_rhys_factor": null, "classical_barrier_to_nonradiative_capture_eV": null, "emission_peak_if_radiative_eV": 1.95, "emission_width_at_300_K_eV": 0.2}}, "structure": {"cell": {"a": 5.767, "c": 11.493}, "sites": [["Cu", "2a", 0, 0, 0], ["Mg", "4d", 0, 0.5, 0.25], ["Al", "2b", 0, 0, 0.5], ["Se", "8i", 0.2457, 0.2457, 0.3844]], "relaxed_in": "r²SCAN", "starting_structure": "a calculated one from the Alexandria database"}, "ground_state": {"method": "r²SCAN", "program": "our DFT code", "energy_above_hull_meV_per_atom": 18, "magnetic_order": "none"}, "notes_on_the_results": {"notes": ["Aligned by the mean electrostatic potential, HSE06's valence-band top lies 0.74 eV below r²SCAN's, and its conduction-band bottom 0.04 eV above r²SCAN's, whose gap is 1.94 eV with the supercell's settings. Unless it is said below, a deep level stays put while those edges move, so its depth changes by that edge's shift.", "At the level (0/−1) the hole is localised on and around one Cu (one with 4 Se neighbours). Its energy is taken from the orbital that it empties, in the distorted cell with that orbital filled, since r²SCAN would spread it out, and moves with the valence-band top from r²SCAN to HSE06. It isn't known whether the defect can turn positive, since no starting structure put a second hole into the first one's distortion.", "At a charge of −1, it has 4 Se at 2.54 Å, where Al had 4 Se at 2.40 Å. At a charge of 0 the defect has the localised hole. 36% of its orbital is on one Cu, with 34% on another Cu and 13% in all on two Se, up to 7.0 Å away. The first Cu's 4 bonds to Se, of 2.42 to 2.46 Å, change by between −0.02 and +0.03 Å.", "These energies put the crystal 18 meV per atom above its competing phases of other formulas, which is within the functional's error, so it is taken as level with them, which narrows the chemical potentials' range or fixes them.", "At a charge of 0 the defect can capture an electron from the conduction-band bottom, which frees 2.09 eV. The atoms then move, by 1.0 amu^½ Å in mass-weighted distance, and give 0.14 eV to phonons, so the emission peaks at 1.95 eV. Of that relaxation, 0.09 eV is the correction for the cell's size, mostly for the ions' polarisation beyond it. The motion and its forces are only those within the cell. They relax too little within the cell for the phonons' energy to be told from noise, but by a classical estimate the band is 0.20 eV wide at half its height at 300 K. As it came, that energy is 38 meV, for a Huang–Rhys factor of 3.7, which is only for information. The two states' parabolas cross 6.7 eV up, which is the classical barrier to capture without light. Any error in HSE06's gap passes into these energies. With so little relaxation the barrier can't be told from noise either. In our tests in GaN, this method's emission peaks were 0.15 to 0.9 eV too low.", "With the Fermi level less than 1.15 eV below the conduction-band bottom its energy is below zero, so it would form until it had pushed the Fermi level back.", "Only the nearest neighbours are listed, so longer bonds may be left out. HSE06 often makes so wide a gap too narrow, by a few tenths of an eV or, in the widest, by over 2 eV, so levels may lie further from one edge or both than is given, and one just inside the true gap may be missed. The edges' error also passes into the formation energies of charged states, and of those with a shallow or localised carrier."]}, "run_times": {"this_property": ["Our DFT code, r²SCAN single point (8 atoms, 75 k-points): 10 s on 4 vCPUs (AMD EPYC).", "Our DFT code, HSE06 single point with band energies (8 atoms, 75 k-points, bands at 2 k-points): 40 s on 16 vCPUs (AMD EPYC).", "Our DFT code, r²SCAN single point with band energies (8 atoms, 5×5×5 k-mesh, bands at 4 k-points): 11 s on 4 vCPUs (AMD EPYC).", "Our DFT code, r²SCAN DFPT Γ-point phonons, permittivity and Born charges with their ground state (8 atoms, 75 k-points, further k-points of its own for the field's response): 34 s on 16 vCPUs (AMD EPYC).", "pydefect, finite-size charge corrections, 16 runs: 2 to 3 s each on 4 vCPUs (AMD EPYC), summing to 45 s.", "Its runs, timed or not, include those on the perfect crystal, and any on an element, but not those behind its hull of competing phases."]}}